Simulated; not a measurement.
{"formula": "BaSiO3", "space_group": "P2_1/c", "property": "refractive index and optical absorption", "method": {"name": "r²SCAN by independent particles, moved to HSE06's gap, without excitons, local fields, phonons or spin–orbit coupling", "program": "dft", "known_error": "In our tests on 54 crystals with direct gaps over 1.2 eV, it missed the refractive index measured below the gap by 3% on average, while Abbe numbers were about a quarter too high, and absorption near the edge was often only half the measured."}, "notes": ["The onsets share the error of HSE06's gap. In our tests on 19 crystals other than halides to which it gave over 6 eV, HSE06 missed the measured gap, mostly an edge of absorption, by 0.65 eV on average, and was usually too narrow.", "The remaining notes are on the crystal's structure and ground state.", "The gap in r²SCAN is typically 20 to 30% too narrow, by our tests."], "caution": "The crystal's structure or ground state is in some doubt; see the notes after the results.", "values": {"refractive_index_at_long_wavelengths": 1.7, "electronic_permittivity": 2.88, "refractive_index_at_589_nm": 1.71, "birefringence_at_long_wavelengths": 0.006, "birefringence_at_589_nm": 0.007, "abbe_number": 62, "onset_of_direct_absorption_at_1_per_μm_eV": 6.97, "onset_above_band_gap_eV": 0.48, "onset_of_direct_absorption_at_10_per_μm_eV": 7.55, "direct_absorption_at_589_nm_per_μm": 0, "efficiency_of_an_ideal_solar_cell_0.5_μm_thick_by_direct_absorption_percent": 0.0}, "measured": ["Measured on BaSiO3 (P212121): refractive index 1.67.", "Measured on BaSiO3 (amorphous): refractive index 1.646 (at 589 nm)."], "structure": {"cell": {"a": 7.821, "b": 6.308, "c": 14.231, "beta": 118.38}, "sites": [["Ba", "4e", 0.2111, 0.0994, 0.1246], ["Ba", "4e", 0.2569, 0.5949, 0.334], ["Si", "4e", 0.1704, 0.0877, 0.4095], ["Si", "4e", 0.4523, 0.6478, 0.1123], ["O", "4e", 0.0265, 0.6085, 0.8566], ["O", "4e", 0.0676, 0.1868, 0.8984], ["O", "4e", 0.3125, 0.0917, 0.3496], ["O", "4e", 0.327, 0.057, 0.5387], ["O", "4e", 0.3971, 0.6365, 0.5457], ["O", "4e", 0.4356, 0.6637, 0.2197]], "relaxed_in": "r²SCAN", "starting_structure": "a calculated one from the Materials Project"}, "ground_state": {"method": "r²SCAN", "program": "dft", "energy_above_hull_meV_per_atom": 25, "magnetic_order": "none"}, "notes_on_the_results": {"notes": ["Every transition is moved up by 1.00 eV, which makes the least direct gap 6.49 eV, as in HSE06. That is also its band gap.", "The transition across r²SCAN's least direct gap, at Γ, is forbidden or nearly so: its Kane energy 2|p|²/m is under 0.01 eV. The first transition at that point whose mean Kane energy is 1 eV or more lies 0.97 eV higher.", "Direct absorption that is under 1 per μm, but can still matter in a thick piece, begins at the least direct gap of 6.49 eV.", "Some polarisation reaches 1 per μm at 6.88 eV, and at 7.04 eV all of them do, a spread of 0.16 eV. The first polarisation lies along b and the last at 54° from c, 90° apart.", "Up to 13 eV, the mean ε₂, smoothed by 0.1 eV, has a peak of 3.3 at 10.4 eV.", "The remaining notes are on the crystal's structure and ground state.", "The crystal lies 25 meV per atom above another structure of this formula, one from the Materials Project in space group C2/c.", "Another structure of this formula, one from the Materials Project in space group P2_12_12_1, lies 10 meV per atom below the crystal."]}, "run_times": {"this_property": ["HSE06 single point with band energies (40 atoms, 12 k-points, bands at 6 k-points): 40 s on 16 vCPUs (AMD EPYC).", "r²SCAN single point with independent-particle optics (40 atoms, 32 k-points, 16-point k-mesh for the optics, 296 bands, k·p interpolation between the k-points): 62 s on 16 vCPUs (AMD EPYC).", "r²SCAN single point with independent-particle optics (40 atoms, 32 k-points, 1 k-point for the optics, 119 empty bands): 30 s on 16 vCPUs (AMD EPYC).", "Together these used 35 vCPU-minutes."]}}